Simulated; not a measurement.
{"formula": "Pb2(BO3)Br", "space_group": "P321", "property": "point defect", "of": {"defect": "B vacancy"}, "method": {"name": "HSE06 supercell at one k-point, with the atoms held where r²SCAN left them after a search in PBEsol, and corrected for its size", "program": "VASP 6.6.1, with our DFT code for the band gap and the permittivities, and pydefect 0.10.1 for the correction", "known_error": "This sort of defect wasn't checked systematically, but donors' levels deeper than 0.1 eV were 0.3 eV from measured ones on average, and anion vacancies' 0.5 eV; it binds localised holes less deeply than our study in r²SCAN, by up to 2 eV in the widest gaps."}, "notes": ["Charges from +3 to −3 were calculated, in a supercell of 56 atoms whose images lie 10.0 Å apart. There, at one mean-value k-point, away from Γ, VASP relaxed 34 defect structures with PBEsol, and then, with r²SCAN, the best at each charge that the defect held. A relaxation stops, often at its first step in the second functional, once it is predicted to gain under 4 meV more in the first or 8 meV in the second, and that gain is counted. One that runs out of steps may have up to 50 meV left. The size correction (after Kumagai and Oba) uses a static permittivity of 10.9 to 14.5 by axis.", "At a charge of −1 or above, the vacancy's holes can bond the anions around it in many ways. So further starting structures brought those anions together, or moved one towards the empty site. The most promising new structures, if any, were also relaxed in r²SCAN, and count where it finds them clearly lower. A still lower one isn't ruled out.", "Only the nearest neighbours are listed, so longer bonds may be left out.", "In such a compound of Pb, HSE06's gap may be too wide as well as too narrow, and the levels' depths err with it.", "The remaining notes are on the crystal's structure and ground state.", "The gap in r²SCAN is typically 20 to 30% too narrow, by our tests.", "With spin–orbit coupling a gap in r²SCAN is usually too narrow, so it needn't be nearer the real one than the gap without."], "caution": "Some of these results are doubtful; see the notes after them.", "structure": {"cell": {"a": 4.99, "c": 6.79}, "sites": [["Pb", "2d", "1/3", "2/3", 0.21], ["B", "1a", 0, 0, 0], ["O", "3e", 0.7238, 0, 0], ["Br", "1b", 0, 0, 0.5]], "relaxed_in": "r²SCAN", "starting_structure": "a calculated one from the Open Quantum Materials Database"}, "values": {"host_band_gap_eV": 4.29, "stable_charges": [2, 1, -1, -3], "further_charges_may_be_stable": true, "transition_levels": [{"charges": "+2/+1", "above_valence_band_eV": 0.58, "below_conduction_band_eV": 3.7}, {"charges": "+1/-1", "above_valence_band_eV": 1.32, "below_conduction_band_eV": 2.97}, {"charges": "-1/-3", "above_valence_band_eV": 2.14, "below_conduction_band_eV": 2.15}]}, "ground_state": {"method": "r²SCAN", "program": "our DFT code", "energy_above_hull_meV_per_atom": 0, "magnetic_order": "none"}, "notes_on_the_results": {"notes": ["VASP then ran HSE06 on seven of the defect's structures and on the perfect cell, with the atoms held. Those are the states that were stable in r²SCAN or might become so, and the hybrid hasn't tested any other charge. The valence-band top is the perfect cell's highest level, moved by r²SCAN's step from its k-point to the true top, and the gap of 4.3 eV is HSE06's by our DFT code. These values leave out spin–orbit coupling, which narrows the ground state's gap by 0.37 eV.", "As the Fermi level rises through the gap, the defect's charge goes from +2 to +1, then −1, then −3. (+2/+1) lies 0.58 eV above the valence-band top and 3.70 eV below the conduction-band bottom. (+1/−1) lies 1.32 eV above the valence-band top and 2.97 eV below the conduction-band bottom. It takes more than one electron at once, but there the charge 0 lies 0.02 eV higher, so near that a negative U isn't shown. (−1/−3) lies 2.14 eV above the valence-band top and 2.15 eV below the conduction-band bottom. It takes more than one electron at once (negative U), and there the charge −2 lies 0.34 eV higher.", "Counting from the valence-band top, the study from r²SCAN's energies, in the same gap, has (+2/+1) at 0.57 eV; (+1/−1) at 1.19 eV; (−1/−2) unsettled at 1.78 eV; (−2/−3) at 2.23 eV. That study's energy at a charge of −2 isn't plain r²SCAN's, whose self-interaction tends to spread a carrier. The trapped hole's energy is taken from its orbital, as calculated in the same structure without that carrier.", "At a charge of −3, one O atom nearby moves 1.4 Å away from the site, and then has 3 Pb at 2.16 to 2.43 Å, while 2 other O atoms move 0.9 Å. At a charge of −1, one O atom nearby moves 1.2 Å away from the site, and then has 3 Pb at 2.19 to 2.24 Å, and two O have formed a bond of 1.48 Å. At a charge of +1, one O atom nearby moves 1.1 Å, into the empty site, and then has 2 O at 1.45 Å, while one other O atom moves 0.7 Å. At a charge of +2, with one unpaired electron and 90% of the atoms' spin on three O, one O atom nearby moves 1.3 Å, into the empty site, and then has 2 O at 1.36 Å.", "At a charge of +2, HSE06 leaves a force of 1.1 eV/Å, net of any in the perfect cell, on an atom, so that state might gain up to some tenths of an eV by relaxing. With self-interaction taken out, the study in r²SCAN traps a hole 2.23 eV from the valence-band top, at a charge of −2. Methods can differ by half an eV or more on such a carrier, even on one structure."]}, "run_times": {"this_property": ["Our DFT code, r²SCAN single point, 2 runs (7 atoms): 6 s (100 k-points) and 17 s (288 k-points) on 4 vCPUs.", "Our DFT code, HSE06 single point with band energies (7 atoms, 36 k-points, bands at 1 k-point): 14 s on 16 vCPUs (AMD EPYC).", "Our DFT code, r²SCAN single point with band energies (7 atoms, 144 k-points, bands at 4 k-points): 11 s on 4 vCPUs (Intel Xeon).", "Our DFT code, r²SCAN DFPT Γ-point phonons, permittivity and Born charges with their ground state (7 atoms, 100 k-points, further k-points of its own for the field's response): 33 s on 16 vCPUs (Intel Xeon).", "pydefect, finite-size charge corrections, 54 runs: 2 to 7 s each on 4 vCPUs, summing to 2.5 min.", "Its runs, timed or not, include those on the perfect crystal, and the semilocal search for the defect's structures."]}}